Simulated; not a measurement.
{"formula": "MgIn4Bi3", "space_group": "P-1", "property": "relaxed structure and formation energy", "method": {"name": "r²SCAN+rVV10", "program": "dft"}, "notes": ["DFT took every step of the relaxation. No distortion of lower symmetry was looked for, except any that an order of spins or orbitals brings, so the crystal may be unstable against one.", "The values with spin–orbit coupling rest on a further run, with no atom moved. All the others leave it out.", "The hull is built from a list of measured and predicted phases of these elements, in the same method. Most of those were relaxed by a learned potential and then loosely by DFT, which in a few left the potential's cell as it was.", "Without spin–orbit coupling, which lowers free atoms of Tl, Pb, Bi and Po, the cohesive energy is too high.", "The states at the Fermi level are averaged over about 0.1 eV.", "A label such as In1 counts that element's sites, in the structure's order.", "The formation energy is relative to hcp Mg, fcc In and rhombohedral Bi.", "Our list of phases has no other structure of this formula, so none was compared."], "caution": "Some of these results are doubtful; see the notes after them.", "values": {"formation_energy_eV_per_atom": -0.023, "energy_above_hull_meV_per_atom": 64, "cohesive_energy_eV_per_atom": 2.53, "band_gap_eV": 0.0, "states_at_fermi_level_per_eV_per_atom": 0.36, "unenhanced_sommerfeld_coefficient_mJ_per_K2_per_mol_of_atoms": 0.85, "density_g_per_cm3": 8.01, "volume_Å3_per_atom": 28.79, "magnetic_order": "none", "formation_energy_with_spin_orbit_eV_per_atom": -0.022, "band_gap_with_spin_orbit_eV": 0.0, "states_at_fermi_level_with_spin_orbit_per_eV_per_atom": 0.37, "dimensions_of_bonding": 3, "is_polar": false, "nearest_neighbours_Å": {"In–In": 2.97, "Mg–In": 2.97, "Mg–Bi": 3.05, "In–Bi": 3.1}, "neighbours": {"Mg": "6 In at 2.97 to 3.60 Å and 3 Bi (2 at 3.05 and 1 at 3.09 Å)", "In1": "5 Bi at 3.10 to 3.29 Å, 1 In at 3.25 Å and 1 Mg at 3.29 Å", "In2": "2 In at 2.97 and 3.20 Å, 4 Bi at 3.15 to 3.39 Å and 1 Mg at 3.39 Å", "In3": "2 Mg at 2.97 and 3.13 Å, 3 Bi (1 at 3.15 and 2 at 3.22 Å) and 3 In (1 at 3.20, 1 at 3.23 and 1 at 3.25 Å)", "In4": "5 Bi at 3.12 to 3.31 Å, 1 In at 3.23 Å and 2 Mg at 3.32 and 3.60 Å", "Bi1": "1 Mg at 3.09 Å, 5 In at 3.12 to 3.22 Å and 1 Bi at 3.53 Å", "Bi2 and Bi3": "1 Mg at 3.05 Å and 6 In at 3.10 to 3.39 Å"}, "lowest_mixture_of_other_formulas": [{"formula": "InBi", "space_group": "F-43m", "share_of_atoms": 0.583, "formation_energy_eV_per_atom": -0.04, "structure_is_from": "the Materials Project"}, {"formula": "Mg3Bi2", "space_group": "P-3m1", "share_of_atoms": 0.208, "formation_energy_eV_per_atom": -0.31, "structure_is_from": "the Materials Project"}, {"formula": "In", "share_of_atoms": 0.208}], "energy_above_that_mixture_meV_per_atom": 64}, "structure": {"cell": {"a": 6.1, "b": 7.137, "c": 11.609, "alpha": 91.35, "beta": 89.63, "gamma": 114.28}, "sites": [["Mg", "2i", 0.0286, 0.0097, 0.2539], ["In", "2i", -0.0139, 0.4452, 0.2019], ["In", "2i", 0.3915, 0.301, 0.9353], ["In", "2i", 0.4589, 0.9922, 0.7484], ["In", "2i", 0.3327, 0.1923, 0.5254], ["Bi", "2i", 0.1318, 0.736, 0.4287], ["Bi", "2i", 0.1644, 0.8204, 0.0422], ["Bi", "2i", 0.5335, 0.5835, 0.7125]], "relaxed_in": "r²SCAN+rVV10", "before_relaxation": {"source": "a calculated one from the Alexandria database", "space_group": "P-1", "cell": {"a": 6.552, "b": 6.974, "c": 11.312, "alpha": 91.54, "beta": 93.4, "gamma": 114.94}, "sites": [["Mg", "2i", 0.1131, 0.0185, 0.2436], ["In", "2i", 0.0556, 0.4619, 0.2516], ["In", "2i", 0.3035, 0.255, 0.9881], ["In", "2i", 0.3817, 0.9907, 0.7528], ["In", "2i", 0.4675, 0.2454, 0.5093], ["Bi", "2i", 0.0599, 0.7784, 0.4703], ["Bi", "2i", 0.1924, 0.764, 0.0323], ["Bi", "2i", 0.4524, 0.5345, 0.7422]]}}, "notes_on_the_results": {"notes": ["The crystal's relaxation moved far from the starting structure.", "Started from a learned potential's guess instead, DFT relaxes the crystal into another form, which isn't clearly lower.", "The InBi in the mixture lies 13 meV per atom below a measured form, which is in space group P4/nmm (COD 9008957).", "No moments survive from a start with parallel spins."], "on_the_method": {"known_error": "On compounds with a large volume per atom in our tests, it missed measured formation enthalpies by 0.06 eV per atom and volumes by 1.7% on average. Its competing phases and elements may have used any of our builds. Put on one zero, their energies agreed within 0.13 meV per atom in nine of ten, but about one magnetic run in fifty ended in another state."}}, "run_times": {"relaxation_and_ground_state": ["The learned potential PET-MAD, first guess at the structure, which DFT may not use (16 atoms): 16 s on 4 vCPUs (AMD EPYC).", "r²SCAN+rVV10 single point, 8 runs (16 atoms): from 9 s (90 k-points, light settings) to 36 s (75 k-points, spin-polarised, light settings) on 16 vCPUs, summing to 2.5 min.", "r²SCAN+rVV10 relaxation, 7 runs (16 atoms): from 25 s (90 k-points, 5 steps) to 2.5 min (90 k-points, 14 steps) on 16 vCPUs, summing to 8.9 min.", "r²SCAN+rVV10 single point with band energies (16 atoms, 120 k-points, bands at 292 k-points): 43 s on 16 vCPUs (Intel Xeon).", "r²SCAN+rVV10 single point with density of states (16 atoms, 60 k-points, 480-point k-mesh for the density of states): 19 s on 16 vCPUs (AMD EPYC).", "r²SCAN+rVV10+SOC single point with density of states (16 atoms, 60 k-points, 480-point k-mesh for the density of states): 1.8 min on 16 vCPUs (AMD EPYC).", "Together these used 3.8 vCPU-hours."]}}